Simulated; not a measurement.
{"formula": "Na2LiPuI6", "space_group": "R3", "property": "magnetic ground state among collinear orders", "method": {"name": "r²SCAN+rVV10", "program": "dft", "known_error": "On compounds of Ce, Yb and the actinides in our tests, it told rightly whether a magnet has a net moment or is an antiferromagnet in 29 of 41, and gave moments to 30 of 43 that have no magnetic order."}, "notes": ["The moments are spins alone, and a site's is that within a sphere whose radius is about 0.4 of its atom's shortest bond.", "The values with spin–orbit coupling rest on a further run, with no atom moved and the spins started along c. All the others leave it out. A small change in an actinide's spin doesn't show that the coupling matters little.", "A partly filled 5f shell has several states in r²SCAN, and a calculation can end in one that is up to 0.1 eV per atom above the lowest, with another gap and another ranking of the magnetic orders.", "The moments on plutonium are the spins alone, without the orbital moment, which opposes the spin and is usually as large or larger. The real moments on plutonium, and their order, may be quite different, or they may vanish. With five 5f electrons plutonium's real moment is about 1 μB at most, and with six it is zero, so a larger spin here doesn't mean a larger real moment.", "r²SCAN puts the filled 5f levels of plutonium too high and the empty ones too low, so the real gap may be much wider than r²SCAN's, as it was by 1.5 to 2 eV in our tests of three dioxides.", "With spin–orbit coupling a gap in r²SCAN+rVV10 is usually too narrow, so it needn't be nearer the real one than the gap without."], "caution": "Some of these results are doubtful; see the notes after them.", "structure": {"cell": {"a": 7.744, "c": 21.283}, "sites": [["Na", "3a", 0, 0, 0], ["Na", "3a", 0, 0, 0.4966], ["Li", "3a", 0, 0, 0.1897], ["Pu", "3a", 0, 0, 0.6842], ["I", "9b", 0.0238, 0.6861, 0.262], ["I", "9b", 0.032, 0.3441, 0.7658]], "relaxed_in": "r²SCAN+rVV10", "starting_structure": "a calculated one from the Alexandria database"}, "values": {"magnetic_order": "ferromagnetic", "kind_of_order_is_decided_in_this_method": false, "net_moment_μB_per_formula_unit": 5.0, "magnetisation_T": 0.16, "site_moments_μB": {"Pu": 4.92}, "with_spin_orbit": {"sizes_of_spin_moments_μB": {"Pu": 4.75}, "net_spin_moment_μB_per_formula_unit": 4.87}, "without_it_on_the_same_k_points": {"sizes_of_spin_moments_μB": {"Pu": 4.92}, "net_spin_moment_μB_per_formula_unit": 5.0}, "list_of_orders_from_another_structure_or_filling": [{"order": "spins opposed in 2/3 of the Pu–Pu pairs at 7.70 Å and 1/3 at 8.44 Å", "energy_meV_per_magnetic_atom": -24}, {"order": "spins opposed in 2/3 of the Pu–Pu pairs at 7.70 Å and 2/3 at 8.44 Å", "energy_meV_per_magnetic_atom": -20}, {"order": "parallel spins", "energy_meV_per_magnetic_atom": 0}, {"order": "spins opposed in none of the Pu–Pu pairs at 7.70 Å and all at 8.44 Å", "energy_meV_per_magnetic_atom": 0.6}]}, "ground_state": {"method": "r²SCAN+rVV10", "program": "dft", "energy_above_hull_meV_per_atom": 24}, "notes_on_the_results": {"notes": ["By their coarse meshes of k-points, the list's energies can be several meV off.", "The magnetic order is undecided, since the lowest states are too close to rank with confidence. One of them has opposed spins and no net moment, and the values are for another.", "No state is clearly lower than this one, of those found from four collinear starts. The list's distances and energies, per Pu, are from rougher runs with fewer k-points, on the structure to which parallel spins first relaxed. With the two compared states relaxed and with the full k-points, the best other state lies 0.1 meV per Pu lower. That is so slight that parallel spins are shown by convention.", "Parallel spins gain 30 meV per Pu by a distortion that changes the crystal's symmetry, to which an opposed order led, and the comparison allows for that. Much of that gain may come from another filling of the f orbitals, and not from the atoms' moves.", "A distortion to a lower symmetry strains the crystal by up to 0.3%, which is averaged out in the structure that is given.", "The list is from before parallel spins gained 30 meV per Pu, so its differences hold much of that gain, and aren't couplings of the spins."]}}